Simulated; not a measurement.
{"material": "amorphous SiO₂/largely crystalline HfO₂ with an oxide layer of 50% Sn and 50% W, at 10.9×10¹⁴ cations/cm²", "family": "thinner and thicker dipole layers between amorphous silica and largely crystalline hafnia", "design": {"dopant": "W", "codopant": "Sn", "share": 50, "cations": 12}, "added_cations_1e14_per_cm2": {"Sn": 5.44, "W": 5.44}, "method": "Learned potentials made this structure. NEP89 quenched the two films, and PET-MAD relaxed them, and then, with every mass set to 25 u, melted the middle of the stack at 5000 K, held it at 3200 K for 4.5 ps, cooled it to 1400 K in 9 ps and then to 100 K, and relaxed it. r²SCAN at 500 eV (PAW, Γ point, dipole correction) then relaxed it for up to 12 steps, towards 0.12 eV/Å. Atoms tagged 0 stayed where the potentials put them, and those tagged 2 moved as one body. The undoped stacks' and crystalline oxides' values were calculated beforehand in the DFT code, with the same PAW files. A threshold shift is the vacuum step of a blank, which is the same stack with a layer of HfO₂, less this stack's. The blank's layer has as many cations as this one. What HSE06 adds to the blank is taken from a blank with eight. No cell was tested for whether bonds still join the silica to the hafnia.", "check_against_measurements": "At this dose the method failed its check. With La, Al and Y, mean shifts from the blank were 0.37 V off, where predicting no shift gives 0.29, though the three came out in the measured order. From the stack with no layer, which wasn't the check's zero, they were 0.20 V off. The measured values were interpolated or scaled from other doses, and the other elements and quantities are unchecked at this one. No measured shift was compared for Sn. No measured shift was compared for W.", "limits": "There is no silicon channel, gate metal or fixed charge, and the layer was put at the interface by hand. The potentials have no explicit long-range electrostatics. PET-MAD's energies favour large dipoles more than r²SCAN's do, so it probably exaggerates differences between layers. The slab's free faces can set its gap. The melt's height is fixed by an assumed volume for each oxide, which the added thickness mostly repeats.", "note": "This is one small glass. Its step scatters from glass to glass by 0.6 to 1.2 V, depending on the layer, so only the mean of many is a prediction. A state's shares are as the DFT code divides it among the atoms, and another division would give other shares.", "zero_of_the_shifts": "The blank only adds HfO₂ to HfO₂, which should shift nothing, yet its vacuum step lies 0.41 ± 0.05 V from that of the stack with no layer, for an unknown cause. So the zero of these shifts is unsure by about that much, and those from the blank were mostly more negative than the measured ones.", "threshold_shift_of_all_cells_V": {"mean": -0.424, "standard_error": 0.084, "cells": 115, "mean_from_the_stack_with_no_layer": -0.031}, "r2SCAN": {"vacuum_step_hafnia_less_silica_eV": -0.961, "slab_gap_eV": 2.87, "highest_filled_state_shares": {"O": 0.97, "Si": 0.03, "Hf": 0.0, "Sn": 0.0, "W": 0.0}, "lowest_empty_state_shares": {"O": 0.4, "Si": 0.01, "Hf": 0.01, "Sn": 0.02, "W": 0.56}, "threshold_shift_V": -0.108, "largest_force_left_eV_per_angstrom": 0.082, "dopants": {"Sn": {"effective_coordination_number": 4.8, "oxygen_bond_angstrom": 2.058, "share_of_its_oxygens_on_Si": 0.12, "share_of_its_oxygens_on_Hf": 0.68}, "W": {"effective_coordination_number": 4.68, "oxygen_bond_angstrom": 1.844, "share_of_its_oxygens_on_Si": 0.22, "share_of_its_oxygens_on_Hf": 0.41}}, "Si_O_Si_bridges": 42, "oxygens_on_one_Si": 12, "O_O_bonds": 1}, "HSE06_on_that_structure": {"vacuum_step_hafnia_less_silica_eV": -1.086, "slab_gap_eV": 4.156}, "structure_from_the_learned_potentials": {"cell_angstrom": [10.5, 10.5, 32.0], "elements": "O O Si O Si O Si O O O O Si O Si O O Si O O O O O O Si O O O O Si O O O Si Si Si O O Si O O Si O Si O O Si Si O O Si O Si Si O Si Si O O O O O O O O O O O Si O O Si Si O O Hf Hf O O O Hf Hf O O O O Hf Hf O Hf O Hf Hf O O O O O O O Hf Hf O O O O O O O O O Hf Hf O O O Hf Hf O O Hf O Hf O O O O Hf O Hf Hf O Hf Hf O O O O O Hf O Hf O O O O Sn O O W W O Sn O O O O Sn O O Sn W O O O O O W O O W O W O O O O O O O Sn O O Sn O O O", "tags": "000011001110110101010000001100001000010110110011101011110100011001001010111221221112122122212111212211112111122112121222212221112221122212121221111111111111111111111111111111111111111111", "positions_angstrom": [[2.664, 7.051, 7.58], [5.564, 3.476, 8.052], [6.219, 0.589, 7.081], [2.446, 10.055, 8.991], [2.528, 3.33, 11.113], [6.803, 0.042, 10.542], [6.163, 3.412, 6.551], [1.375, 8.033, 5.547], [8.533, 8.837, 11.27], [6.695, 6.437, 10.064], [10.185, 7.371, 12.552], [8.824, 4.387, 7.369], [1.002, 4.174, 16.015], [7.492, 0.445, 14.267], [7.292, 1.156, 8.194], [10.496, 5.525, 14.137], [5.41, 6.345, 6.058], [4.107, 7.016, 9.988], [6.736, 7.254, 5.748], [9.232, 0.204, 9.189], [0.376, 8.959, 7.799], [8.032, 5.595, 8.049], [9.531, 3.603, 8.609], [0.558, 3.048, 8.631], [3.46, 4.846, 8.63], [6.916, 9.828, 6.347], [2.717, 2.082, 12.163], [7.496, 1.812, 13.372], [0.179, 8.973, 6.2], [4.008, 6.889, 5.363], [3.392, 2.081, 8.652], [5.607, 4.732, 5.734], [5.87, 4.634, 12.994], [7.649, 8.38, 6.539], [3.836, 6.4, 8.507], [9.908, 4.815, 6.228], [5.872, 1.86, 6.084], [9.738, 7.0, 14.085], [5.21, 6.528, 7.656], [0.7, 8.428, 10.386], [8.108, 2.805, 12.246], [7.77, 8.082, 8.149], [5.436, 6.916, 10.933], [9.283, 6.766, 10.009], [9.162, 8.438, 5.901], [3.307, 0.58, 8.029], [7.942, 6.774, 9.102], [9.605, 3.264, 12.713], [7.209, 4.16, 12.233], [0.934, 4.253, 6.123], [4.887, 3.378, 13.136], [4.21, 3.451, 8.915], [7.86, 0.956, 9.71], [7.031, 9.829, 13.18], [0.895, 9.562, 9.221], [7.055, 9.383, 11.649], [0.987, 2.714, 5.501], [4.079, 3.47, 10.53], [1.383, 4.032, 7.652], [1.86, 5.415, 5.49], [4.829, 0.07, 7.777], [1.3, 3.072, 10.067], [8.152, 2.19, 10.73], [2.594, 0.757, 6.574], [7.766, 3.491, 6.569], [6.484, 0.315, 15.531], [0.278, 0.039, 5.694], [2.464, 6.873, 5.96], [5.812, 8.354, 11.529], [0.528, 1.597, 7.883], [9.821, 7.873, 11.069], [1.073, 1.298, 6.353], [7.622, 3.416, 22.062], [0.89, 3.064, 19.574], [8.656, 1.613, 22.461], [2.387, 8.693, 26.216], [0.917, 8.696, 24.822], [9.973, 8.88, 20.888], [8.888, 8.704, 24.615], [2.389, 1.691, 26.215], [8.59, 8.601, 22.498], [7.808, 1.239, 20.361], [10.092, 6.99, 22.798], [1.242, 10.444, 26.636], [10.254, 1.647, 21.196], [2.388, 5.189, 26.213], [10.305, 3.442, 25.1], [5.6, 3.164, 18.454], [7.642, 5.194, 26.2], [3.686, 6.942, 26.586], [5.051, 6.943, 25.11], [3.954, 1.761, 22.501], [3.685, 10.442, 26.591], [5.25, 1.536, 20.923], [4.018, 6.434, 20.222], [0.012, 2.336, 17.435], [8.888, 1.693, 24.618], [7.425, 8.688, 20.708], [0.92, 5.192, 24.817], [5.049, 10.443, 25.113], [3.802, 5.088, 22.146], [2.539, 3.171, 22.133], [2.507, 1.986, 17.674], [1.976, 8.367, 21.496], [3.634, 8.697, 24.63], [4.38, 7.89, 17.969], [8.246, 5.698, 16.752], [4.865, 3.498, 23.082], [4.862, 4.2, 20.696], [6.164, 8.694, 24.817], [5.052, 3.442, 25.11], [0.788, 3.728, 21.419], [2.524, 0.28, 22.234], [6.166, 1.691, 24.823], [9.169, 10.338, 18.08], [10.307, 6.944, 25.099], [0.444, 6.996, 20.761], [8.939, 6.946, 26.568], [6.496, 10.441, 26.635], [7.641, 8.695, 26.202], [8.892, 5.195, 24.615], [8.535, 5.236, 22.556], [1.241, 3.443, 26.637], [8.937, 10.446, 26.578], [3.638, 1.69, 24.629], [10.074, 10.376, 22.994], [9.728, 1.644, 19.096], [6.886, 5.236, 19.594], [7.643, 1.692, 26.206], [10.303, 10.446, 25.103], [3.686, 3.439, 26.586], [3.64, 8.808, 22.565], [5.65, 9.52, 16.762], [6.166, 5.194, 24.816], [6.496, 3.447, 26.631], [1.244, 6.941, 26.631], [4.391, 6.924, 22.918], [8.936, 3.445, 26.571], [4.854, 4.925, 18.723], [3.638, 5.189, 24.63], [6.628, 3.08, 20.142], [0.92, 1.694, 24.821], [6.498, 6.945, 26.63], [4.866, 10.404, 23.028], [9.305, 7.143, 19.213], [8.176, 8.769, 18.882], [2.167, 4.614, 12.019], [3.779, 1.643, 14.939], [2.286, 0.251, 17.8], [1.257, 3.788, 17.75], [8.505, 3.289, 19.1], [8.682, 5.265, 18.71], [0.18, 5.138, 18.292], [9.744, 5.203, 20.883], [10.474, 0.275, 9.946], [1.809, 5.528, 21.48], [9.618, 9.488, 16.216], [1.76, 7.495, 19.129], [1.249, 2.456, 14.233], [2.536, 6.094, 13.369], [3.208, 2.807, 13.856], [3.069, 4.47, 14.61], [3.767, 10.22, 16.826], [7.887, 8.403, 16.876], [3.164, 9.91, 19.24], [7.5, 10.434, 22.56], [10.393, 3.652, 14.403], [9.091, 3.129, 15.347], [2.901, 4.528, 18.139], [6.848, 6.398, 15.762], [4.682, 8.904, 20.834], [3.466, 8.014, 19.457], [5.16, 5.866, 12.161], [10.402, 7.999, 15.158], [10.031, 3.504, 23.005], [5.814, 7.906, 15.532], [8.158, 6.884, 14.345], [7.522, 6.88, 22.645], [5.717, 5.789, 17.049], [6.242, 10.315, 20.787], [1.021, 10.071, 16.7], [9.002, 0.158, 14.791], [0.862, 10.294, 21.332], [6.19, 5.204, 14.5], [6.362, 9.845, 18.641], [0.963, 0.344, 19.329]]}, "structure_after_r2SCAN": {"cell_angstrom": [10.5, 10.5, 32.0], "elements": "O O Si O Si O Si O O O O Si O Si O O Si O O O O O O Si O O O O Si O O O Si Si Si O O Si O O Si O Si O O Si Si O O Si O Si Si O Si Si O O O O O O O O O O O Si O O Si Si O O Hf Hf O O O Hf Hf O O O O Hf Hf O Hf O Hf Hf O O O O O O O Hf Hf O O O O O O O O O Hf Hf O O O Hf Hf O O Hf O Hf O O O O Hf O Hf Hf O Hf Hf O O O O O Hf O Hf O O O O Sn O O W W O Sn O O O O Sn O O Sn W O O O O O W O O W O W O O O O O O O Sn O O Sn O O O", "tags": "000011001110110101010000001100001000010110110011101011110100011001001010111221221112122122212111212211112111122112121222212221112221122212121221111111111111111111111111111111111111111111", "positions_angstrom": [[2.664, 7.051, 7.58], [5.564, 3.476, 8.052], [6.219, 0.589, 7.081], [2.446, 10.055, 8.991], [2.538, 3.268, 11.113], [6.816, 0.019, 10.526], [6.163, 3.412, 6.551], [1.375, 8.033, 5.547], [8.532, 8.796, 11.245], [6.702, 6.444, 10.054], [10.24, 7.349, 12.504], [8.824, 4.387, 7.369], [1.063, 4.142, 15.916], [7.565, 0.453, 14.218], [7.292, 1.156, 8.194], [10.592, 5.498, 14.078], [5.41, 6.345, 6.058], [4.11, 7.022, 9.982], [6.736, 7.254, 5.748], [9.234, 0.167, 9.16], [0.376, 8.959, 7.799], [8.032, 5.595, 8.049], [9.531, 3.603, 8.609], [0.558, 3.048, 8.631], [3.46, 4.846, 8.63], [6.916, 9.828, 6.347], [2.789, 1.984, 12.107], [7.586, 1.817, 13.323], [0.179, 8.973, 6.2], [4.008, 6.889, 5.363], [3.392, 2.081, 8.652], [5.607, 4.732, 5.734], [5.92, 4.598, 12.924], [7.649, 8.38, 6.539], [3.836, 6.4, 8.507], [9.908, 4.815, 6.228], [5.872, 1.86, 6.084], [9.807, 6.955, 14.024], [5.21, 6.528, 7.656], [0.712, 8.421, 10.365], [8.174, 2.805, 12.185], [7.77, 8.082, 8.149], [5.442, 6.912, 10.924], [9.303, 6.746, 9.983], [9.162, 8.438, 5.901], [3.307, 0.58, 8.029], [7.95, 6.774, 9.098], [9.677, 3.281, 12.612], [7.255, 4.146, 12.145], [0.934, 4.253, 6.123], [4.955, 3.327, 13.07], [4.21, 3.451, 8.915], [7.872, 0.927, 9.694], [7.077, 9.831, 13.157], [0.904, 9.551, 9.213], [7.065, 9.364, 11.636], [0.987, 2.714, 5.501], [4.076, 3.478, 10.525], [1.383, 4.032, 7.652], [1.86, 5.415, 5.49], [4.829, 0.07, 7.777], [1.303, 3.059, 10.066], [8.208, 2.161, 10.688], [2.594, 0.757, 6.574], [7.766, 3.491, 6.569], [6.568, 0.331, 15.491], [0.278, 0.039, 5.694], [2.464, 6.873, 5.96], [5.817, 8.339, 11.545], [0.528, 1.597, 7.883], [9.836, 7.856, 11.04], [1.073, 1.298, 6.353], [7.645, 3.348, 21.92], [0.941, 3.01, 19.456], [8.667, 1.55, 22.327], [2.376, 8.627, 26.077], [0.905, 8.63, 24.684], [9.983, 8.837, 20.722], [8.876, 8.638, 24.477], [2.378, 1.625, 26.077], [8.604, 8.522, 22.366], [7.83, 1.165, 20.223], [10.096, 6.932, 22.648], [1.23, 10.378, 26.498], [10.276, 1.591, 21.066], [2.377, 5.123, 26.075], [10.293, 3.376, 24.962], [5.629, 3.12, 18.308], [7.63, 5.128, 26.061], [3.675, 6.876, 26.447], [5.04, 6.877, 24.972], [3.966, 1.705, 22.365], [3.674, 10.376, 26.452], [5.275, 1.461, 20.785], [4.037, 6.372, 20.084], [0.052, 2.299, 17.314], [8.876, 1.627, 24.479], [7.428, 8.604, 20.588], [0.908, 5.126, 24.678], [5.038, 10.377, 24.974], [3.822, 5.027, 21.995], [2.561, 3.125, 22.005], [2.57, 1.958, 17.558], [1.969, 8.316, 21.383], [3.622, 8.631, 24.491], [4.409, 7.843, 17.83], [8.305, 5.64, 16.642], [4.882, 3.431, 22.938], [4.897, 4.136, 20.557], [6.152, 8.628, 24.678], [5.041, 3.376, 24.971], [0.811, 3.675, 21.3], [2.539, 0.222, 22.08], [6.154, 1.625, 24.685], [9.225, 10.272, 17.982], [10.295, 6.877, 24.96], [0.478, 6.932, 20.6], [8.927, 6.88, 26.43], [6.484, 10.375, 26.496], [7.629, 8.628, 26.063], [8.88, 5.129, 24.476], [8.552, 5.167, 22.416], [1.23, 3.377, 26.498], [8.925, 10.38, 26.44], [3.626, 1.624, 24.491], [10.093, 10.313, 22.851], [9.762, 1.597, 18.961], [6.928, 5.169, 19.49], [7.632, 1.626, 26.067], [10.292, 10.38, 24.964], [3.674, 3.373, 26.447], [3.645, 8.742, 22.434], [5.699, 9.496, 16.648], [6.154, 5.128, 24.677], [6.485, 3.381, 26.492], [1.232, 6.874, 26.493], [4.396, 6.859, 22.786], [8.925, 3.379, 26.432], [4.89, 4.873, 18.59], [3.626, 5.123, 24.491], [6.65, 3.007, 20.0], [0.908, 1.628, 24.682], [6.486, 6.879, 26.491], [4.867, 10.337, 22.889], [9.329, 7.08, 19.097], [8.226, 8.719, 18.787], [2.175, 4.468, 12.131], [3.864, 1.55, 14.841], [2.329, 0.222, 17.675], [1.299, 3.743, 17.653], [8.537, 3.228, 18.973], [8.719, 5.206, 18.593], [0.221, 5.099, 18.19], [9.771, 5.133, 20.743], [10.468, 0.259, 9.932], [1.83, 5.475, 21.334], [9.666, 9.437, 16.123], [1.79, 7.445, 19.001], [1.316, 2.391, 14.17], [2.575, 6.009, 13.445], [3.287, 2.74, 13.791], [3.169, 4.375, 14.623], [3.81, 10.182, 16.714], [7.941, 8.337, 16.782], [3.194, 9.845, 19.11], [7.516, 10.367, 22.423], [10.478, 3.607, 14.31], [9.165, 3.082, 15.23], [2.94, 4.495, 18.019], [6.912, 6.38, 15.671], [4.706, 8.824, 20.707], [3.506, 7.962, 19.322], [5.179, 5.825, 12.118], [10.468, 7.95, 15.102], [10.042, 3.443, 22.87], [5.881, 7.89, 15.415], [8.224, 6.845, 14.256], [7.538, 6.809, 22.508], [5.784, 5.787, 16.957], [6.262, 10.239, 20.662], [1.066, 10.047, 16.578], [9.076, 0.137, 14.72], [0.873, 10.235, 21.191], [6.253, 5.169, 14.421], [6.414, 9.789, 18.525], [1.017, 0.316, 19.199]]}, "run_times": ["melt and quench of 2 cells with the learned potential PET-MAD, 64 runs (186 atoms): 2,515 to 9,291 s each on 4 vCPUs (AMD EPYC, Intel Xeon).", "r²SCAN relaxation, 127 runs (186 atoms): 167 to 864 s each on 16 vCPUs (AMD EPYC, Intel Xeon).", "HSE06 single point, 4 runs (186 atoms): 613 to 890 s each on 16 vCPUs (AMD EPYC)."]}